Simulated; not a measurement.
{"formula": "Mg2SiO4", "space_group": "Pnma", "property": "the elastic constants, and the bulk, shear and Young's moduli", "method": {"name": "small strains, starting from the crystal as relaxed in optB88-vdW", "program": "VASP 6.6.1", "run_in": "optB88-vdW", "as_run": ["VASP strained the relaxed crystal, in optB88-vdW."], "in_general": "The cell is strained slightly along each independent direction, its atoms are relaxed, and the elastic constants are read from the stresses, in the ground state's own method and magnetic order. The moduli are Hill's means for a dense polycrystal at 0 K. They say how a perfect crystal gives at first, and nothing of when it yields or breaks. Our DFT code, VASP or ABINIT gives the forces and stresses, and our own scripts fit the constants to them. Outside our DFT code they also relax the atoms, and they correct VASP's stress for its cutoff."}, "notes": ["VASP strained the relaxed crystal, in optB88-vdW."], "structure": {"cell": {"a": 10.239, "b": 6.007, "c": 4.785}, "sites": [["Mg", "4a", 0, 0, 0], ["Mg", "4c", 0.2228, 0.25, 0.4912], ["Si", "4c", 0.406, 0.25, 0.9267], ["O", "4c", 0.0537, 0.25, 0.7226], ["O", "4c", 0.4084, 0.25, 0.267], ["O", "8d", 0.1632, 0.5321, 0.276]], "relaxed_in": "optB88-vdW", "starting_structure": "a measured one from the Crystallography Open Database"}, "values": {"bulk_modulus_in_GPa": 125, "shear_modulus_in_GPa": 79, "Young's_modulus_in_GPa": 195}, "notes_on_the_results": {"notes": ["Elastic constants in GPa (atoms relaxed under strains of about 1%, x along a and y in the plane of a and b): C₁₁ = 195, C₁₂ = 70.0, C₁₃ = 65.0, C₂₂ = 228, C₂₃ = 66.5, C₃₃ = 316, C₄₄ = 78.2, C₅₅ = 79.1, C₆₆ = 65.0.", "A polycrystal, by Hill's mean: bulk modulus 125 GPa, shear modulus 78.9 GPa, Young's modulus 195 GPa, Poisson's ratio 0.24."]}, "run_times": {"this_calculation": ["The learned potential PET-OMat, finite-difference Hessian to precondition DFT's relaxation, 7 runs (28 atoms): 11 to 13 s each on 4 vCPUs (AMD EPYC), summing to 83 s.", "VASP, optB88-vdW relaxation in a fixed cell for the elastic constants, 7 runs (28 atoms, 64 k-points): from 3.4 min to 8.7 min (both of those: 3 steps) on 32 vCPUs, summing to 43 min.", "Together these used 23 vCPU-hours."]}}